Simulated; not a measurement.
{"formula": "Ti2CoNi", "space_group": "P4/mmm", "property": "Bader charges", "method": {"name": "r²SCAN, with Bader's analysis of the density", "program": "our DFT code", "known_error": "In our tests on over 100 crystals, our DFT code's and VASP's mean charges of an element differed by 0.01 e in the median, and by about 0.3 e at most, in perchlorates, where our DFT code's match a calculation with all the electrons."}, "notes": ["A Bader charge is not an oxidation state: in a salt it's usually smaller, and in an alloy it also counts how the atoms share the space.", "Our own script averages the atoms' charges, and gives any maximum of the density on a bond between two like atoms of a non-metal or metalloid to those atoms.", "Electrons between the atoms, as in an electride, count as an atom's unless the density has a maximum there.", "The remaining notes are on the crystal's structure and ground state.", "r²SCAN puts the magnetic metals Cr, Fe and Co too low in energy beside many of their compounds, so one that has been made can seem unstable, most of all where that element is among its competing phases.", "r²SCAN can give a metal moments that are too large, or that the real one lacks, and can choose the wrong order."], "caution": "The crystal's structure or ground state is in some doubt; see the notes after the results.", "structure": {"cell": {"a": 2.985, "c": 5.997}, "sites": [["Ti", "2g", 0, 0, 0.2487], ["Co", "1c", 0.5, 0.5, 0], ["Ni", "1d", 0.5, 0.5, 0.5]], "relaxed_in": "r²SCAN", "starting_structure": "a calculated one from the Materials Project"}, "values": {"mean_charges_e": {"Ti": 1.32, "Co": -1.28, "Ni": -1.36}, "mean_basin_volumes_Å3": {"Ti": 10.0, "Co": 16.6, "Ni": 16.8}}, "ground_state": {"method": "r²SCAN", "program": "our DFT code", "energy_above_hull_meV_per_atom": 39, "magnetic_order": "antiferromagnetic"}, "notes_on_the_results": {"notes": ["The remaining notes are on the crystal's structure and ground state.", "Against the structure on which the magnetic orders were first compared, the lowest one's relaxation strains the crystal by up to 1.8%."]}, "run_times": {"this_property": ["Our DFT code, r²SCAN single point with Bader charges (8 atoms, 864 k-points, spin-polarised): 54 s on 4 vCPUs (AMD EPYC)."]}}